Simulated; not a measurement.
{"formula": "C4H4O4", "space_group": "P2_1/c", "property": "orbital make-up of the electronic states", "method": {"name": "r²SCAN+rVV10, with Löwdin's projections of the states", "program": "our DFT code", "known_error": "In our tests on 61 crystals, our DFT code and VASP agreed within 0.05 eV on a centre and 1 point on a share nine times in ten, but another choice of orbitals often changes a share by 10 to 60% of itself, and typically moves a centre by 0.1 eV, or by 0.3 for an early metal's d and 0.7 for a metal's p."}, "notes": ["Our DFT code projects the states on free atoms' orbitals, made orthogonal by Löwdin's method, and our own script averages over energy, so counts and shares are approximate.", "A shell's centre is the mean energy of the middle 80% of its filled states, over all its element's atoms, and its marks are the means around their 10% and 90% points. Its count includes its share of the bonds, so a formally empty shell has one too.", "Energies are from the valence-band top, and states are counted down to −12 eV. A shell may have gaps between its marks, so its centre is a mean and needn't be a level. Weight in a distant band can pull a mark far out, and the centre too.", "The shares of the highest filled and the lowest empty state are means over any states that are degenerate with them. Those within 0.3 eV can differ, since a flatter band nearby can outweigh that state.", "The rest of the states lies in shells that aren't named, such as most elements' outer s, or in no orbital, as between the atoms.", "The remaining notes are on the crystal's structure and ground state.", "In a crystal of molecules, the gap in r²SCAN+rVV10 was typically 35 to 45% narrower than by G₀W₀ in our tests."], "caution": "Some of these results are doubtful; see the notes after them.", "values": {"filled_shells": {"C 2p": {"electrons_per_atom": 2.4, "centre_eV": -4.77, "lower_mark_eV": -9.6, "upper_mark_eV": -0.7}, "H 1s": {"electrons_per_atom": 0.5, "centre_eV": -6.03, "lower_mark_eV": -10.2, "upper_mark_eV": -2.4}, "O 2p": {"electrons_per_atom": 4.7, "centre_eV": -3.3, "lower_mark_eV": -8.1, "upper_mark_eV": -0.4}}, "shares_within_0.3_eV_of_the_valence_band_top_percent": {"O 2p": 78, "C 2p": 18, "H 1s": 3, "the rest": 2}, "shares_within_0.3_eV_of_the_conduction_band_bottom_percent": {"C 2p": 69, "O 2p": 28, "the rest": 3}, "shares_of_the_highest_filled_state_percent": {"O 2p": 80, "C 2p": 15, "H 1s": 4, "the rest": 2}, "shares_of_the_lowest_empty_state_percent": {"C 2p": 69, "O 2p": 28, "the rest": 3}}, "structure": {"cell": {"a": 6.86, "b": 10.004, "c": 7.008, "beta": 115.71}, "sites": [["C", "4e", 0.0283, 0.1508, 0.2777], ["C", "4e", 0.1922, 0.0663, 0.4413], ["C", "4e", 0.3677, 0.1053, 0.6137], ["C", "4e", 0.452, 0.2406, 0.6939], ["H", "4e", 0.1648, 0.5404, 0.9143], ["H", "4e", 0.2287, 0.6443, 0.4813], ["H", "4e", 0.2139, 0.1746, 0.9588], ["H", "4e", 0.4686, 0.0267, 0.7155], ["O", "4e", 0.0311, 0.2255, 0.7764], ["O", "4e", 0.1228, 0.5818, 0.3712], ["O", "4e", 0.3515, 0.1518, 0.0945], ["O", "4e", 0.3804, 0.7525, 0.6406]], "relaxed_in": "r²SCAN+rVV10", "starting_structure": "a measured one from the Crystallography Open Database"}, "ground_state": {"method": "r²SCAN+rVV10", "program": "our DFT code", "energy_above_hull_meV_per_atom": 174, "magnetic_order": "none"}, "notes_on_the_results": {"notes": ["What a shell has below the lowest energy that is counted, as in the 2s bands of N, O and F, is left out, so its count can be short. That limit may run through a band here, so the marks and centres of H 1s may depend on it.", "The remaining notes are on the crystal's structure and ground state.", "Its volume ends 8% smaller and its cell's c ends 7% shorter than in the measured structure from which it began. The calculation leaves out thermal and zero-point expansion."]}, "run_times": {"this_property": ["Our DFT code, r²SCAN+rVV10 single point with density of states (48 atoms, 48 k-points, 486-point k-mesh for the density of states): 91 s on 16 vCPUs (Intel Xeon)."]}}